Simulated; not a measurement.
{"property": "hyperfine couplings of a paramagnetic defect, as ESR and ENDOR would see them", "host": "wurtzite GaN", "formula": "GaN", "defect": "Al on a site of Ga next to Fe on a site of Ga", "symbol": "Al_Ga–Fe_Ga", "charge": 0, "spin_S": "5/2", "method": "Every coupling is calculated by DFT, and not measured, in the plane-wave PAW program VASP 6.6.1 (a patched build), with the tensors as in Szász, Hornos, Marsman and Gali (Phys. Rev. B 88, 075202). Each is under its method's name: the screened hybrid HSE06; DD-PBE0, an unscreened hybrid with a share of 1/ε∞ = 0.184 of exact exchange (with ε∞ from r²SCAN in our DFT code); the meta-GGA r²SCAN; or the GGA PBEsol. With less exact exchange a trapped carrier tends to spread further. The cell has 156 sites, on r²SCAN's lattice from our DFT code, with the Γ point alone, a cutoff of 405 eV and the PAW files Al_GW, Fe_pv, Ga_d_GW and N. The starting structure and the spin came from an earlier search over sites, shapes and spins, in r²SCAN and HSE06 in our DFT code. HSE06 relaxed it at that spin, aiming at forces under 0.05 eV/Å. Each method was then made self-consistent at that one structure and spin, from HSE06's orbitals. To show the one k-point's error, which is probably smaller in the hybrids, PBEsol was also run on a 2×2×2 Monkhorst–Pack mesh. The contact term includes VASP's perturbative term for the core's polarisation at Fe and N, which VASP finds with a GGA's potential in every method. It leaves out the frozen core's polarisation at Al and Ga. No zero-field splitting is given, since this method can't give one for spins on heavier atoms or on separate anions. The calculation is scalar-relativistic, with no spin–orbit coupling, and so has no g shift and no orbital term. It has no vibrations either. Nuclear spins, moments and abundances are from EasySpin's table, after Stone (IAEA INDC(NDS)-0658 and 0650).", "lab_check": "For transition-metal guests' own nuclei, the method missed its check against 28 measured couplings: HSE06's median error in a coupling's size was 39%, with 8 within 30%. DD-PBE0's was 39%, r²SCAN's 51% and PBEsol's 48%. Even the 16 d³ and d⁵ ions of V to Fe, which have little orbital moment, were all too small in size in HSE06, by 30 to 57%. The 5 d⁷ and d⁸ ions of Co, Ni and Cu, whose orbital term is left out, were all too large, by 15 to 216%. For nuclei other than transition-metal guests' own, the method passed its check against 73 measured couplings of 45 centres: HSE06's median error in a coupling's size was 7%, with 65 within 30%. DD-PBE0's was 7%, r²SCAN's 10% and PBEsol's 19%. HSE06's median error in 16 measured quadrupole couplings' sizes was 8%, and 58 of 71 centres had the point group of their source's model. Signs weren't checked, and many of the measured values were read from abstracts or from others' tables. Another 8 measured centres have no finished calculation.", "known_error": "In tests in HSE06 on a few centres, the largest coupling of the atom with the most spin changed by up to 7% in a cell twice as large (5 centres, in SiC, AlN, Si₃N₄ and HfO₂), by up to 3% with a higher cutoff and finer grids (9 centres), and by under 1% when relaxed further (10). In the first two of those tests, weaker couplings changed by up to 11% and 6%. All of those were at the Γ point. For five more centres in smaller cells of InGaZnO₄, In₂O₃ and ZnO, three of them at a mean-value point, the higher cutoff and finer grids changed none by over 4%. In narrower gaps the spin reaches further, and the errors are larger: for Se⁺ in Si, in PBEsol, 512 sites on a mesh changed the nearest Si's coupling by about 20%, and a weaker one by over a factor of two. Each PAW file was tested on a few small radicals or free ions, against all-electron X2C in PySCF in the same functional, with the coupling's operator by our own code. Each isotope below has VASP's error in a for the worst test with s-like spin, and for the worst with pure p or d spin, whose a comes from polarisation alone, where there was such a test. Those errors are percentages of the all-electron HSE06 value, and a positive one lies on the side away from zero. With p or d spin, much of r²SCAN's and PBEsol's difference from HSE06 in a is this error in the core's treatment, so b and the atoms' spins compare the functionals more fairly. The field gradients weren't tested in that way. Quadrupole couplings of B, Zn, Ga, Ge and In may be somewhat off. Searching 61 defects again, with three times the random moves, found a lower state at 7 of their 183 stable charges (4%).", "definitions": "Couplings are for H = S·A·I, with the state's whole spin S, and include the sign of the isotope's magnetic moment. The isotropic part a is the contact term. The axial part b is half of the dipolar principal value of largest size, so an axial tensor has a + 2b along its axis and a − b across it. At g = 2, 28.0 MHz splits a line by 1 mT. Vzz is the electric field gradient's principal value of largest size, and η is |Vxx − Vyy|/|Vzz|. In the methods other than HSE06, b and Vzz are from the principal values whose axes lie nearest to HSE06's. An atom's spin is the net spin, in electrons, of all the space that is nearer to it than to any other atom, so a vacancy's is shared among its neighbours. The parts by angular momentum are those within its PAW sphere, which misses much of a diffuse orbital and can take in some of a neighbour's. Places are in Å from the defect's middle. They and the axes are in the Cartesian frame of the primitive cell below. A small v is a vacancy.", "notes": ["Spin lies in the d shell of Fe. Except in high-spin d⁵ and octahedral d³, the missing orbital term can change its couplings by up to a factor of three, or even their sign.", "The quadrupole coupling of Al may be somewhat too small, through its PAW file."], "structure_in_HSE06": {"in_words": "One Al lies on a 4-fold site of Ga, with 4 N at 1.89 to 1.91 Å. One Fe lies on a 4-fold site of Ga, with 4 N at 1.96 to 1.97 Å. Those two atoms are 3.18 Å apart.", "atoms_as_element_x_y_z_spin": ["Al -0.79 -1.38 0.00 0.01", "Fe 0.79 1.38 0.00 4.14", "N -0.81 0.41 -0.62 0.16", "N -2.35 -2.27 -0.62 0.00", "N 0.76 -2.27 -0.62 0.00", "N -0.79 -1.37 1.91 0.00", "N 2.41 0.46 -0.64 0.17", "N 0.80 3.24 -0.64 0.16", "N 0.80 1.38 1.97 0.16"]}, "spin_on_all_atoms_by_element": {"HSE06": {"Al": 0.01, "Fe": 4.14, "Ga": 0.1, "N": 0.75}, "DD-PBE0": {"Al": 0.01, "Fe": 4.07, "Ga": 0.11, "N": 0.81}, "r²SCAN": {"Al": 0.01, "Fe": 4.0, "Ga": 0.12, "N": 0.87}, "PBEsol": {"Al": 0.01, "Fe": 3.83, "Ga": 0.17, "N": 0.99}, "PBEsol on the mesh": {"Al": 0.01, "Fe": 3.83, "Ga": 0.17, "N": 0.98}}, "isotopes": {"⁵⁷Fe": {"I": "1/2", "γ/2π_MHz/T": 1.379, "natural_abundance_percent": 2.119, "tests_on_radicals": {"with pure d spin": {"all_electron_a_in_HSE06_MHz": -40.0, "VASP's_error_percent": {"HSE06": -3, "r²SCAN": 23, "PBEsol": 2}}}}, "²⁷Al": {"I": "5/2", "γ/2π_MHz/T": 11.103, "Q_barn": 0.1466, "natural_abundance_percent": 100.0, "tests_on_radicals": {"with s-like spin": {"all_electron_a_in_HSE06_MHz": 640, "VASP's_error_percent": {"HSE06": -1, "r²SCAN": -5, "PBEsol": 0}}, "with pure p spin": {"all_electron_a_in_HSE06_MHz": -118, "VASP's_error_percent": {"HSE06": 4, "r²SCAN": 11, "PBEsol": -4}}, "VASP's_error_in_b_in_HSE06_percent": 0}}, "⁶⁹Ga": {"I": "3/2", "γ/2π_MHz/T": 10.248, "Q_barn": 0.171, "natural_abundance_percent": 60.108, "tests_on_radicals": {"with s-like spin": {"all_electron_a_in_HSE06_MHz": 1783, "VASP's_error_percent": {"HSE06": -1, "r²SCAN": -3, "PBEsol": 0}}, "with pure p spin": {"all_electron_a_in_HSE06_MHz": -310, "VASP's_error_percent": {"HSE06": 22, "r²SCAN": 31, "PBEsol": 5}}, "VASP's_error_in_b_in_HSE06_percent": -2}}, "¹⁴N": {"I": "1", "γ/2π_MHz/T": 3.078, "Q_barn": 0.02044, "natural_abundance_percent": 99.632, "tests_on_radicals": {"with s-like spin": {"all_electron_a_in_HSE06_MHz": 127, "VASP's_error_percent": {"HSE06": 2, "r²SCAN": 13, "PBEsol": 5}}, "with pure p spin": {"all_electron_a_in_HSE06_MHz": 26.2, "VASP's_error_percent": {"HSE06": 6, "r²SCAN": 67, "PBEsol": 22}}, "VASP's_error_in_b_in_HSE06_percent": 3}}}, "about_the_shells": "No symmetry was imposed on the runs. The approximate point group has those of the crystal's operations that keep the nearby atoms within 0.07 Å (0.2 Å in a flexible network, if its bonds match), and the main spins and their couplings within 15%, in HSE06 or on a mesh if one was run. Spins and tensors are averaged over it, since the supercell and its k-point often have less symmetry than the defect. Where they split like nuclei by more than that, the group found is too low. A shell is the nuclei of one element that lie about as far from the defect's middle and whose principal values match within about 5% of the largest, by symmetry or by chance. Its values are their mean, and its place, neighbours and axis are those of one of them. Only the defect's own atoms, those with the most spin and the most strongly coupled are given, and none that lies nearly as close to the defect's image in the next cell. The values are for one frozen structure, whose spin can be gathered on fewer atoms than ESR finds. A real centre that hops or tunnels between like distortions shows their average, and one on another of the host's sites may differ.", "approximate_point_group": "C1", "shells": [{"nucleus": "⁵⁷Fe", "count": 1, "role": "the defect's own and the one with the most spin in HSE06", "place_Å": "0.79 1.38 0.00", "neighbours": "4 N at 1.96 to 1.97 Å", "spin_on_each_atom": {"HSE06": 4.138, "DD-PBE0": 4.069, "r²SCAN": 3.995, "PBEsol": 3.83, "PBEsol on the mesh": 3.831}, "spin_in_its_sphere_in_HSE06": {"s": 0.017, "p": 0.091, "d": 3.937}, "isotropic_a_MHz": {"HSE06": -15.5, "DD-PBE0": -14.6, "r²SCAN": -10.9, "PBEsol": -11.4, "PBEsol on the mesh": -11.4}, "core's_part_of_a_in_HSE06_MHz": -27.4, "axial_b_MHz": {"HSE06": 0.04, "DD-PBE0": 0.05, "r²SCAN": 0.05, "PBEsol": 0.07, "PBEsol on the mesh": 0.07}, "principal_values_in_HSE06_MHz": [-15.5, -15.5, -15.4]}, {"nucleus": "²⁷Al", "count": 1, "role": "the defect's own", "place_Å": "-0.79 -1.38 0.00", "from_the_nearest_atom_with_the_most_spin_Å": 3.18, "neighbours": "4 N at 1.89 to 1.91 Å", "spin_on_each_atom": {"HSE06": 0.01, "DD-PBE0": 0.011, "r²SCAN": 0.011, "PBEsol": 0.015, "PBEsol on the mesh": 0.015}, "spin_in_its_sphere_in_HSE06": {"s": 0.001, "p": 0.003, "d": 0.003}, "isotropic_a_MHz": {"HSE06": 2.42, "DD-PBE0": 2.67, "r²SCAN": 2.73, "PBEsol": 3.45, "PBEsol on the mesh": 3.98}, "axial_b_MHz": {"HSE06": 0.63, "DD-PBE0": 0.64, "r²SCAN": 0.63, "PBEsol": 0.66, "PBEsol on the mesh": 0.66}, "principal_values_in_HSE06_MHz": [3.69, 1.99, 1.59], "axis_of_b_in_HSE06": "0.30 0.94 -0.15", "quadrupole_coupling_eQVzz/h_MHz": {"HSE06": 0.85, "DD-PBE0": 0.83, "r²SCAN": 0.81, "PBEsol": 0.74, "PBEsol on the mesh": 0.77}, "η_in_HSE06": 0.55}, {"nucleus": "⁶⁹Ga", "count": 2, "place_Å": "3.99 1.39 0.01", "from_the_nearest_atom_with_the_most_spin_Å": 3.2, "neighbours": "4 N at 1.94 to 1.95 Å", "spin_on_each_atom": {"HSE06": 0.009, "DD-PBE0": 0.01, "r²SCAN": 0.011, "PBEsol": 0.014, "PBEsol on the mesh": 0.015}, "spin_in_its_sphere_in_HSE06": {"s": 0.002, "p": 0.004, "d": 0.004}, "isotropic_a_MHz": {"HSE06": 6.42, "DD-PBE0": 7.15, "r²SCAN": 7.51, "PBEsol": 10.3, "PBEsol on the mesh": 10.9}, "axial_b_MHz": {"HSE06": 0.94, "DD-PBE0": 1.0, "r²SCAN": 1.0, "PBEsol": 1.18, "PBEsol on the mesh": 1.17}, "principal_values_in_HSE06_MHz": [8.3, 5.87, 5.08], "axis_of_b_in_HSE06": "0.87 0.39 0.29", "quadrupole_coupling_eQVzz/h_MHz": {"HSE06": 1.73, "DD-PBE0": 1.67, "r²SCAN": 1.67, "PBEsol": 1.52, "PBEsol on the mesh": 1.54}, "η_in_HSE06": 1.0}, {"nucleus": "⁶⁹Ga", "count": 1, "place_Å": "2.38 -1.38 0.00", "from_the_nearest_atom_with_the_most_spin_Å": 3.18, "neighbours": "4 N at 1.94 to 1.95 Å", "spin_on_each_atom": {"HSE06": 0.009, "DD-PBE0": 0.01, "r²SCAN": 0.011, "PBEsol": 0.014, "PBEsol on the mesh": 0.015}, "spin_in_its_sphere_in_HSE06": {"s": 0.002, "p": 0.004, "d": 0.004}, "isotropic_a_MHz": {"HSE06": 6.55, "DD-PBE0": 7.28, "r²SCAN": 7.54, "PBEsol": 10.3, "PBEsol on the mesh": 11.4}, "axial_b_MHz": {"HSE06": 0.93, "DD-PBE0": 0.99, "r²SCAN": 0.99, "PBEsol": 1.18, "PBEsol on the mesh": 1.15}, "principal_values_in_HSE06_MHz": [8.41, 6.01, 5.22], "axis_of_b_in_HSE06": "-0.11 0.95 -0.29", "quadrupole_coupling_eQVzz/h_MHz": {"HSE06": -2.26, "DD-PBE0": -2.31, "r²SCAN": -2.43, "PBEsol": -2.54, "PBEsol on the mesh": -2.51}, "η_in_HSE06": 0.76}, {"nucleus": "⁶⁹Ga", "count": 1, "place_Å": "2.39 4.14 0.01", "from_the_nearest_atom_with_the_most_spin_Å": 3.2, "neighbours": "4 N at 1.95 Å", "spin_on_each_atom": {"HSE06": 0.009, "DD-PBE0": 0.01, "r²SCAN": 0.01, "PBEsol": 0.014, "PBEsol on the mesh": 0.014}, "spin_in_its_sphere_in_HSE06": {"s": 0.002, "p": 0.004, "d": 0.004}, "isotropic_a_MHz": {"HSE06": 6.38, "DD-PBE0": 7.13, "r²SCAN": 7.49, "PBEsol": 10.3, "PBEsol on the mesh": 10.8}, "axial_b_MHz": {"HSE06": 0.94, "DD-PBE0": 1.0, "r²SCAN": 1.01, "PBEsol": 1.18, "PBEsol on the mesh": 1.17}, "principal_values_in_HSE06_MHz": [8.26, 5.82, 5.05], "axis_of_b_in_HSE06": "0.78 0.56 0.28", "quadrupole_coupling_eQVzz/h_MHz": {"HSE06": -1.9, "DD-PBE0": -1.96, "r²SCAN": -2.07, "PBEsol": -2.22, "PBEsol on the mesh": -2.18}, "η_in_HSE06": 0.86}, {"nucleus": "⁶⁹Ga", "count": 1, "place_Å": "2.40 0.46 -2.59", "from_the_nearest_atom_with_the_most_spin_Å": 3.18, "neighbours": "4 N at 1.94 to 1.95 Å", "spin_on_each_atom": {"HSE06": 0.008, "DD-PBE0": 0.009, "r²SCAN": 0.01, "PBEsol": 0.013, "PBEsol on the mesh": 0.013}, "spin_in_its_sphere_in_HSE06": {"s": 0.002, "p": 0.004, "d": 0.003}, "isotropic_a_MHz": {"HSE06": 6.04, "DD-PBE0": 6.69, "r²SCAN": 7.12, "PBEsol": 9.63, "PBEsol on the mesh": 10.3}, "axial_b_MHz": {"HSE06": 0.99, "DD-PBE0": 1.05, "r²SCAN": 1.05, "PBEsol": 1.25, "PBEsol on the mesh": 1.25}, "principal_values_in_HSE06_MHz": [8.03, 5.42, 4.68], "axis_of_b_in_HSE06": "-0.11 0.07 0.99", "quadrupole_coupling_eQVzz/h_MHz": {"HSE06": 3.43, "DD-PBE0": 3.53, "r²SCAN": 3.65, "PBEsol": 3.88, "PBEsol on the mesh": 3.98}, "η_in_HSE06": 0.11}, {"nucleus": "⁶⁹Ga", "count": 1, "place_Å": "-0.79 0.46 -2.58", "from_the_nearest_atom_with_the_most_spin_Å": 3.17, "neighbours": "4 N at 1.94 to 1.96 Å", "spin_on_each_atom": {"HSE06": 0.008, "DD-PBE0": 0.009, "r²SCAN": 0.009, "PBEsol": 0.013, "PBEsol on the mesh": 0.013}, "spin_in_its_sphere_in_HSE06": {"s": 0.002, "p": 0.004, "d": 0.003}, "isotropic_a_MHz": {"HSE06": 6.12, "DD-PBE0": 6.79, "r²SCAN": 7.27, "PBEsol": 9.89, "PBEsol on the mesh": 9.59}, "axial_b_MHz": {"HSE06": 0.94, "DD-PBE0": 0.99, "r²SCAN": 0.99, "PBEsol": 1.18, "PBEsol on the mesh": 1.18}, "principal_values_in_HSE06_MHz": [7.99, 5.54, 4.81], "axis_of_b_in_HSE06": "0.13 0.06 0.99", "quadrupole_coupling_eQVzz/h_MHz": {"HSE06": 3.99, "DD-PBE0": 4.08, "r²SCAN": 4.14, "PBEsol": 4.39, "PBEsol on the mesh": 4.5}, "η_in_HSE06": 0.2}, {"nucleus": "¹⁴N", "count": 1, "place_Å": "0.80 1.38 1.97", "from_the_nearest_atom_with_the_most_spin_Å": 1.97, "neighbours": "3 Ga at 1.95 Å and 1 Fe at 1.97 Å", "spin_on_each_atom": {"HSE06": 0.164, "DD-PBE0": 0.174, "r²SCAN": 0.186, "PBEsol": 0.203, "PBEsol on the mesh": 0.202}, "spin_in_its_sphere_in_HSE06": {"s": 0.01, "p": 0.1}, "isotropic_a_MHz": {"HSE06": 5.1, "DD-PBE0": 5.01, "r²SCAN": 6.41, "PBEsol": 4.57, "PBEsol on the mesh": 4.62}, "core's_part_of_a_in_HSE06_MHz": -1.51, "axial_b_MHz": {"HSE06": 0.97, "DD-PBE0": 0.98, "r²SCAN": 1.01, "PBEsol": 0.94, "PBEsol on the mesh": 0.94}, "principal_values_in_HSE06_MHz": [7.04, 4.14, 4.13], "axis_of_b_in_HSE06": "0.00 0.00 1.00", "quadrupole_coupling_eQVzz/h_MHz": {"HSE06": -0.75, "DD-PBE0": -0.73, "r²SCAN": -0.73, "PBEsol": -0.72, "PBEsol on the mesh": -0.73}, "η_in_HSE06": 0.02}], "agreement_between_methods": {"about": "Each is against HSE06. The overlap is 1 − Σ|s − s′|/Σ(|s| + |s′|) over all atoms, and is 1 where their spins are the same. The counts and the mean are over the shells above that have a principal value of 5 MHz or more in HSE06, and the mean is of the changes' sizes, in the principal value whose axis lies nearest to that of HSE06's largest.", "DD-PBE0": {"overlap_of_the_atoms'_spins": 0.99, "shells_with_the_same_sign_of_a": "7 of 7", "same_strongest_shell": true, "mean_change_in_the_largest_principal_value_percent": 8}, "r²SCAN": {"overlap_of_the_atoms'_spins": 0.97, "shells_with_the_same_sign_of_a": "7 of 7", "same_strongest_shell": true, "mean_change_in_the_largest_principal_value_percent": 17}, "PBEsol": {"overlap_of_the_atoms'_spins": 0.94, "shells_with_the_same_sign_of_a": "7 of 7", "same_strongest_shell": false, "mean_change_in_the_largest_principal_value_percent": 42}}, "host_crystal": {"space_group": "P6_3mc", "primitive_cell_Å": ["3.1839 0.0000 0.0000", "-1.5920 2.7574 0.0000", "0.0000 0.0000 5.1846"], "supercell_matrix": [[3, -1, 1], [-2, -3, 2], [1, -2, -2]], "nearest_image_Å": 12.6}, "run_times": ["a rough start in PBEsol or PBEsol+U, an HSE06 relaxation, and the couplings in HSE06 and then in the three other methods, and in PBEsol on a mesh, in VASP (156 atoms): 4,902 s on 32 vCPUs (Intel Xeon)."]}